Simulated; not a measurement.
{"formula": "CaCu2Si8O20", "space_group": "P-42_1c", "property": "electric field gradients and quadrupole couplings", "method": {"name": "r²SCAN", "program": "dft", "known_error": "In our tests on 74 crystals, 83 quadrupole couplings of various elements lay typically 10% from the measured ones, and within 25% four times in five, though small ones can be far off."}, "notes": ["The gradients are for atoms at rest. Vzz is the tensor's principal value of largest size. A coupling is the size of eQVzz/h, for the isotope's tabulated quadrupole moment Q (Stone, IAEA, INDC(NDS)-0833, 2021). A site's number counts its element's sites in the structure's order.", "The remaining notes are on the crystal's structure and ground state.", "In our tests on oxides and fluorides of Cu or Ag that is beyond divalent, the gap in r²SCAN was typically 45 to 65% narrower than HSE06's, which may itself be too wide."], "caution": "Some of these results are doubtful; see the notes after them.", "structure": {"cell": {"a": 7.217, "c": 15.182}, "sites": [["Ca", "2a", 0, 0, 0], ["Cu", "4d", 0, 0.5, 0.0872], ["Si", "8e", 0.1846, 0.2572, 0.3534], ["Si", "8e", 0.1825, 0.7448, 0.8531], ["O", "8e", 0.0338, 0.7345, 0.3742], ["O", "8e", 0.0384, 0.2263, 0.8759], ["O", "8e", 0.1005, 0.2687, 0.0817], ["O", "8e", 0.098, 0.7283, 0.5866], ["O", "8e", 0.2119, 0.2247, 0.2487]], "relaxed_in": "r²SCAN", "starting_structure": "a calculated one from the Materials Project"}, "values": {"sites": {"Ca": {"Vzz_1e21_V_per_m2": -0.95, "asymmetry": 0.0, "isotope": "43Ca", "quadrupole_coupling_size_MHz": 0.942, "highest_NQR_line_MHz": 0.202}, "Cu": {"Vzz_1e21_V_per_m2": -14.6, "asymmetry": 0.15, "Vzz_axis": "along c", "isotope": "63Cu", "quadrupole_coupling_size_MHz": 77.9, "highest_NQR_line_MHz": 39.1}, "Si1": {"Vzz_1e21_V_per_m2": -2.78, "asymmetry": 0.15}, "Si2": {"Vzz_1e21_V_per_m2": -2.28, "asymmetry": 0.72}, "O1": {"Vzz_1e21_V_per_m2": 9.56, "asymmetry": 0.13, "isotope": "17O", "quadrupole_coupling_size_MHz": 5.92, "highest_NQR_line_MHz": 1.77}, "O2": {"Vzz_1e21_V_per_m2": 8.47, "asymmetry": 0.47, "isotope": "17O", "quadrupole_coupling_size_MHz": 5.24, "highest_NQR_line_MHz": 1.51}, "O3": {"Vzz_1e21_V_per_m2": 10.5, "asymmetry": 0.83, "isotope": "17O", "quadrupole_coupling_size_MHz": 6.5, "highest_NQR_line_MHz": 1.77}, "O4": {"Vzz_1e21_V_per_m2": 11.7, "asymmetry": 0.5, "isotope": "17O", "quadrupole_coupling_size_MHz": 7.22, "highest_NQR_line_MHz": 2.08}, "O5": {"Vzz_1e21_V_per_m2": 9.72, "asymmetry": 0.12, "isotope": "17O", "quadrupole_coupling_size_MHz": 6.01, "highest_NQR_line_MHz": 1.8}}}, "ground_state": {"method": "r²SCAN", "program": "dft", "energy_above_hull_meV_per_atom": 71, "magnetic_order": "none"}, "notes_on_the_results": {"notes": ["By Löwdin's projections, Cu's d orbitals hold 9.09 electrons, and dxy + dx²−y² − (dxz + dyz)/2 − dz² is −0.77, with z along the axis of Vzz. These counts move charge from anions to cations, so they compare only between sites with like neighbours, and to about 0.03 electron. A positive imbalance makes Vzz more positive, but uneven p orbitals, which aren't counted, often outweigh it.", "Where the asymmetry is near 1, Vzz's sign and axis say little."]}, "run_times": {"this_property": ["r²SCAN single point with electric field gradients (62 atoms, 75 k-points): 19 s on 16 vCPUs (AMD EPYC).", "r²SCAN single point (62 atoms, 75 k-points): 56 s on 16 vCPUs (Intel Xeon).", "Together these used 20 vCPU-minutes."]}}